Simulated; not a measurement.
{"formula": "Ca2PtAs2", "space_group": "C2/m", "property": "band gap", "method": {"name": "HSE06, without phonons or spin–orbit coupling, but for the values that name the coupling", "program": "dft", "known_error": "In our tests HSE06 closed several narrow gaps, of up to 0.3 eV, and an optical one of 0.75 eV. A zero can also be false where the real crystal has a lower symmetry."}, "structure": {"cell": {"a": 10.631, "b": 4.356, "c": 10.804, "beta": 115.86}, "sites": [["Ca", "4i", 0.0913, 0, 0.4003], ["Ca", "4i", 0.2949, 0, 0.8599], ["Pt", "4i", 0.4364, 0, 0.1864], ["As", "4i", 0.0282, 0, 0.8994], ["As", "4i", 0.3744, 0, 0.3866]], "relaxed_in": "r²SCAN", "starting_structure": "a calculated one from the Alexandria database"}, "values": {"band_gap_eV": 0.0, "band_gap_with_spin_orbit_eV": 0.0}, "ground_state": {"method": "r²SCAN", "program": "dft", "energy_above_hull_meV_per_atom": 78, "band_gap_eV": 0.0, "band_gap_with_spin_orbit_eV": 0.0, "magnetic_order": "none"}, "notes_on_the_results": {"notes": ["When HSE06 is made self-consistent with spin–orbit coupling, there is still no gap."]}, "run_times": {"this_property": ["HSE06 single point with band energies (10 atoms, 100 k-points, bands at 10 k-points): 34 s on 16 vCPUs (AMD EPYC).", "r²SCAN+SOC single point with band energies (10 atoms, 128 k-points, with a search for the band edges over many further k-points): 25 s on 16 vCPUs (AMD EPYC).", "HSE06+SOC single point with band energies (10 atoms, 100 k-points, bands at 2 k-points): 3.6 min on 32 vCPUs (AMD EPYC).", "Together these used 2.2 vCPU-hours."]}}